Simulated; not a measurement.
{"formula": "CsRb2Ca2Br7", "space_group": "I4/mmm", "property": "band gap", "method": {"name": "HSE06, without phonons or spin–orbit coupling, but for the values that name the coupling", "program": "dft"}, "notes": ["Coordinates of k are in the reciprocal axes of the conventional cell."], "structure": {"cell": {"a": 5.621, "c": 28.267}, "sites": [["Cs", "2a", 0, 0, 0], ["Rb", "4e", 0, 0, 0.1808], ["Ca", "4e", 0, 0, 0.3983], ["Br", "2b", 0, 0, 0.5], ["Br", "4e", 0, 0, 0.2989], ["Br", "8g", 0, 0.5, 0.0979]], "relaxed_in": "r²SCAN+rVV10", "starting_structure": "a calculated one, made by putting other elements into a structure from the Materials Project or the Crystallography Open Database and relaxing it with the learned potential PET-OMat"}, "values": {"band_gap_eV": 5.47, "gap_type": "indirect", "valence_top_at": "zone-boundary point k = (0.5, 0.5, 0)", "conduction_bottom_at": "Γ", "least_direct_gap_eV": 5.66, "least_direct_gap_at": "Γ", "band_gap_with_spin_orbit_eV": 5.4}, "ground_state": {"method": "r²SCAN+rVV10", "program": "dft", "energy_above_hull_meV_per_atom": 19, "band_gap_eV": 4.89, "magnetic_order": "none"}, "notes_on_the_results": {"notes": ["The gap with spin–orbit coupling is HSE06's, less the 0.07 eV that the coupling takes from the gap in r²SCAN on this structure."], "on_the_method": {"known_error": "In our tests on ten ionic halides to which it gave 4 to 6 eV, HSE06 was 1.1 to 2.6 eV narrower than the measured band gap."}}, "run_times": {"this_property": ["HSE06 single point with band energies (12 atoms, 25 k-points, bands at 4 k-points): 49 s on 16 vCPUs (Intel Xeon).", "r²SCAN single point, 2 runs (12 atoms): 7 s (25 k-points) and 19 s (100 k-points) on 4 vCPUs (Intel Xeon).", "r²SCAN single point with band energies, 2 runs (12 atoms, 25 k-points): 9 s (bands at 7 k-points) and 23 s (bands at 30 k-points) on 4 vCPUs (Intel Xeon).", "r²SCAN+SOC single point with band energies (12 atoms, 25 k-points, with a search for the band edges over many further k-points): 37 s on 16 vCPUs (Intel Xeon).", "Together these used 27 vCPU-minutes.", "Of these, the runs added for a study of the band edges with spin–orbit coupling (methods run: r²SCAN, r²SCAN+SOC) used 14 vCPU-minutes.", "A calculation may also rest on runs that weren't added for it."]}}